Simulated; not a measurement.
{"material": "amorphous Si₆₄Al₃₆ oxynitride with 52% N", "family": "silicate glasses and oxynitrides", "design": {"base": "Si", "second": "Al", "second_percent": 36, "third": null, "third_percent": 0, "fourth": null, "fourth_percent": 0, "nitrogen": 52}, "nominal_atomic_percent": {"Al": 14.73, "N": 30.73, "O": 28.36, "Si": 26.18}, "method": "One cell of this glass, which learned potentials quenched from the melt and DFT then relaxed. One cell's values scatter about the glass's. Springs kept the hot anions from pairing. So fast a quench leaves more disorder than a real glass has, and the composition may really crystallise or unmix. VASP then calculated the cells in r²SCAN+rVV10 at one k-point, without spin. A cell counts as relaxed if no force is over 0.15 eV/Å. A learned potential proposes how the ions follow a strain or a field, and directions in which it slides are pinned. That can leave one cell's modulus a fifth too high. The moduli are Voigt's averages, an upper bound. Neighbours are counted within 1.32 times the cation's usual distance to its three nearest anions, and their means are over the cations. The mean bond length averages each kind of bond's median. The formation energy is from the elements' crystals and molecules, whose runs had their own cutoff and k-meshes, with no correction. The electrons' responses are plain r²SCAN's. The spectrum is of independent electrons on a finer mesh, with the empty bands raised by HSE06's shift. Tauc's line is fitted where α is 30,000 to 200,000 per cm, and no gap is given where it ends well below the cells' lowest transitions. The index is at 633 nm, from ε∞ in a finite field, with that spectrum's dispersion.", "check_against_measurements": {"summary": "Against measurements on dense films and bulk glasses of oxides and oxynitrides, this method's mean error, and its root-mean-square error in a change, were: density 1% low and 5% (45 cases); Young's modulus 18% low and 21% (29 cases); index 1% high and 3% (34 cases); dielectric constant κ 3% low and 37% (76 cases); Tauc gap 13% low and 23% (31 cases, and 1 with no value). Over amorphous materials of all sorts, they were 1% high and 2% for 50 bond lengths, and 1% high and 13% for 53 coordination numbers. No formation energy or thermal conductivity was compared.", "properties": {"density": {"bar": "met", "least_change_taken_as_resolved": "12%"}, "Young's modulus": {"bar": "missed, with an error in a change of 21% (23% among films), against a bar of 11% and 64% for predicting no change", "least_change_taken_as_resolved": "26%"}, "refractive index": {"bar": "missed, with an error in a change of 4.1% among films, against a bar of 3.5% and 19% for predicting no change", "least_change_taken_as_resolved": "7%"}, "dielectric constant κ": {"bar": "missed, with an error in a change of 37% (45% among films), against a bar of 15% and 90% for predicting no change", "least_change_taken_as_resolved": "45%"}, "Tauc gap": {"bar": "missed, with an error in a change of 23%, against a bar of 9% and 39% for predicting no change", "least_change_taken_as_resolved": "26%"}, "mean bond length": {"bar": "missed, with an error in a change of 2.7% among films, against a bar of 2% and 22% for predicting no change", "least_change_taken_as_resolved": "4%"}, "mean coordination number": {"bar": "missed, with an error in a change of 13% (15% among films), against a bar of 10% and 69% for predicting no change", "least_change_taken_as_resolved": "17%"}}}, "atoms_in_the_cell": {"Al": 15, "N": 31, "O": 28, "Si": 26}, "density_g_per_cm3": 2.962, "youngs_modulus_gpa": 164.481, "mean_coordination": 4.024, "mean_bond_length_angstrom": 1.748, "formation_energy_ev_per_atom": -1.99, "bulk_modulus_gpa": 118.841, "shear_modulus_gpa": 64.791, "failures": [], "structure_from_the_learned_potential": {"cubic_cell_side_angstrom": 10.427, "positions_angstrom": {"Al": [[3.802, 3.533, 4.541], [3.84, 6.151, 9.618], [10.422, 5.124, 1.334], [5.945, 7.399, 1.302], [1.562, 5.475, 8.431], [1.498, 1.038, 8.322], [1.529, 5.544, 5.162], [0.531, 2.767, 3.804], [0.257, 2.171, 0.702], [6.511, 5.491, 9.698], [9.366, 6.541, 6.452], [4.105, 0.331, 9.3], [4.342, 1.542, 6.531], [5.901, 2.382, 10.22], [2.955, 3.104, 10.252]], "N": [[3.686, 1.59, 4.764], [8.632, 2.653, 7.541], [3.232, 3.933, 1.438], [9.699, 8.312, 6.054], [8.266, 4.903, 9.551], [4.52, 7.94, 4.698], [1.285, 5.985, 2.304], [2.015, 3.986, 4.201], [0.815, 9.663, 8.273], [10.39, 5.775, 7.689], [4.599, 4.943, 3.49], [3.106, 4.464, 8.976], [3.48, 0.102, 2.65], [9.049, 2.206, 10.21], [10.053, 0.645, 1.489], [3.043, 9.473, 10.039], [0.604, 3.451, 1.987], [9.627, 2.893, 5.059], [6.897, 1.23, 1.074], [6.074, 3.724, 1.121], [8.033, 9.551, 0.469], [6.101, 0.951, 6.951], [5.136, 5.912, 8.142], [5.317, 9.112, 1.328], [5.864, 10.314, 9.335], [0.987, 1.015, 3.75], [6.534, 3.123, 8.724], [4.999, 5.977, 0.567], [2.034, 7.184, 4.592], [8.241, 9.365, 8.226], [5.852, 8.613, 6.941]], "O": [[0.859, 8.881, 2.727], [8.947, 5.365, 2.144], [7.902, 5.056, 4.449], [7.913, 2.798, 3.15], [2.923, 8.277, 7.185], [2.534, 9.748, 5.203], [0.439, 5.162, 10.052], [6.966, 7.329, 10.1], [2.298, 7.022, 9.216], [1.573, 2.015, 9.908], [7.736, 6.523, 7.231], [4.23, 1.876, 10.179], [7.291, 8.442, 4.833], [6.255, 6.864, 2.916], [5.772, 6.005, 5.635], [9.1, 7.471, 3.523], [0.912, 2.222, 7.193], [2.571, 5.416, 6.721], [3.28, 0.947, 7.838], [4.256, 3.463, 6.443], [6.849, 3.085, 5.659], [9.137, 10.01, 3.806], [5.426, 2.168, 3.094], [3.05, 7.9, 1.977], [10.157, 5.692, 4.953], [9.503, 7.391, 9.723], [9.595, 0.474, 6.468], [5.759, 10.329, 4.402]], "Si": [[9.6, 5.838, 9.168], [5.261, 6.412, 4.118], [4.743, 0.812, 3.58], [2.195, 8.646, 8.676], [3.924, 4.732, 7.46], [8.082, 3.444, 4.65], [6.591, 9.927, 7.83], [9.761, 9.502, 7.281], [6.398, 10.061, 0.501], [8.286, 3.248, 9.098], [2.998, 8.224, 5.514], [8.62, 0.764, 0.639], [9.047, 5.889, 3.65], [6.692, 2.556, 2.169], [8.235, 8.392, 9.676], [1.751, 7.5, 2.923], [4.752, 4.672, 1.741], [0.035, 10.296, 2.911], [6.168, 6.837, 6.99], [6.982, 2.408, 7.164], [5.824, 8.92, 5.21], [1.993, 4.42, 2.488], [8.866, 8.647, 4.613], [9.868, 2.086, 6.536], [2.486, 0.468, 4.079], [3.609, 9.291, 1.355]]}}, "structure_relaxed_by_dft": {"cubic_cell_side_angstrom": 10.418, "positions_angstrom": {"Al": [[3.805, 3.534, 4.54], [3.837, 6.147, 9.622], [10.404, 5.109, 1.32], [5.954, 7.4, 1.308], [1.568, 5.46, 8.425], [1.496, 1.038, 8.312], [1.516, 5.532, 5.176], [0.529, 2.77, 3.8], [0.258, 2.171, 0.695], [6.507, 5.496, 9.705], [9.361, 6.543, 6.435], [4.104, 0.331, 9.295], [4.339, 1.54, 6.53], [5.894, 2.381, 10.221], [2.952, 3.102, 10.252]], "N": [[3.675, 1.598, 4.764], [8.624, 2.656, 7.533], [3.233, 3.932, 1.445], [9.706, 8.314, 6.035], [8.256, 4.904, 9.537], [4.518, 7.922, 4.692], [1.273, 5.985, 2.286], [2.014, 3.985, 4.197], [0.813, 9.659, 8.267], [10.392, 5.767, 7.666], [4.603, 4.935, 3.493], [3.119, 4.46, 8.977], [3.47, 0.115, 2.645], [9.04, 2.203, 10.2], [10.054, 0.644, 1.481], [3.042, 9.457, 10.036], [0.601, 3.449, 1.988], [9.619, 2.906, 5.058], [6.897, 1.231, 1.07], [6.072, 3.726, 1.125], [8.038, 9.548, 0.471], [6.1, 0.939, 6.936], [5.147, 5.906, 8.157], [5.312, 9.109, 1.334], [5.861, 10.301, 9.33], [0.974, 1.015, 3.766], [6.523, 3.105, 8.715], [5.003, 5.98, 0.577], [2.026, 7.165, 4.589], [8.236, 9.358, 8.219], [5.843, 8.598, 6.936]], "O": [[0.863, 8.882, 2.739], [8.928, 5.372, 2.118], [7.871, 5.054, 4.422], [7.914, 2.785, 3.145], [2.911, 8.259, 7.183], [2.549, 9.736, 5.202], [0.44, 5.135, 10.027], [6.965, 7.334, 10.099], [2.293, 7.011, 9.217], [1.572, 2.014, 9.895], [7.735, 6.516, 7.194], [4.227, 1.873, 10.18], [7.285, 8.437, 4.831], [6.262, 6.854, 2.918], [5.737, 5.982, 5.649], [9.086, 7.474, 3.505], [0.916, 2.225, 7.18], [2.582, 5.408, 6.721], [3.278, 0.937, 7.832], [4.265, 3.455, 6.45], [6.841, 3.076, 5.648], [9.106, 10.011, 3.783], [5.426, 2.165, 3.095], [3.047, 7.894, 1.984], [10.134, 5.69, 4.931], [9.504, 7.381, 9.702], [9.577, 0.479, 6.453], [5.744, 10.319, 4.404]], "Si": [[9.595, 5.829, 9.143], [5.262, 6.402, 4.121], [4.731, 0.814, 3.581], [2.187, 8.637, 8.673], [3.938, 4.733, 7.464], [8.073, 3.445, 4.644], [6.584, 9.913, 7.824], [9.753, 9.499, 7.27], [6.398, 10.047, 0.501], [8.273, 3.248, 9.09], [2.994, 8.202, 5.507], [8.616, 0.766, 0.641], [9.025, 5.89, 3.63], [6.688, 2.556, 2.167], [8.24, 8.391, 9.67], [1.744, 7.49, 2.924], [4.752, 4.674, 1.751], [0.032, 10.293, 2.91], [6.16, 6.827, 6.992], [6.973, 2.399, 7.156], [5.815, 8.908, 5.209], [1.991, 4.43, 2.487], [8.858, 8.649, 4.603], [9.859, 2.089, 6.527], [2.475, 0.467, 4.081], [3.603, 9.284, 1.359]]}}, "run_times": ["melt and quench on the learned potential PET-MAD-S 1.6 (with VASP's single points, to correct its pressure), 6 runs (98 to 103 atoms): 5,689 to 6,276 s each on 4 vCPUs (AMD EPYC).", "r²SCAN+rVV10 relaxation in VASP, 6 runs (98 to 103 atoms): 192 to 461 s each on 16 vCPUs (AMD EPYC, Intel Xeon).", "r²SCAN response to a field in VASP, 4 runs (98 to 100 atoms): 426 to 1,004 s each on 16 vCPUs (AMD EPYC, Intel Xeon).", "r²SCAN+rVV10 force constants in VASP, 4 runs (98 to 100 atoms): 386 to 587 s each on 16 vCPUs (AMD EPYC).", "r²SCAN+rVV10 elastic constants in VASP, 6 runs (98 to 103 atoms): 488 to 896 s each on 16 vCPUs (AMD EPYC, Intel Xeon).", "HSE06 levels in VASP, 4 runs (98 to 100 atoms): 86 to 127 s each on 16 vCPUs (AMD EPYC, Intel Xeon).", "r²SCAN optical spectrum in VASP, 4 runs (98 to 100 atoms): 301 to 532 s each on 16 vCPUs (AMD EPYC, Intel Xeon)."]}